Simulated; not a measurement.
{"material": "amorphous SiO₂/largely crystalline HfO₂ with an oxide layer of 50% Ce and 50% Sn", "family": "dipole layers between amorphous silica and largely crystalline hafnia", "design": {"dopant": "Sn", "codopant": "Ce", "share": 50}, "added_cations_1e14_per_cm2": {"Ce": 3.63, "Sn": 3.63}, "method": "Learned potentials made this structure. NEP89 quenched the two films, and PET-MAD relaxed them, and then, with every mass set to 25 u, melted the middle of the stack at 5000 K, held it at 3200 K for 4.5 ps, cooled it to 1400 K in 9 ps and then to 100 K, and relaxed it. r²SCAN at 500 eV (PAW, Γ point, dipole correction) then relaxed it for up to 12 steps, towards 0.12 eV/Å. Atoms tagged 0 stayed where the potentials put them, and those tagged 2 moved as one body. The undoped stacks' and crystalline oxides' values were calculated beforehand in the DFT code, with the same PAW files. A threshold shift is the vacuum step of a blank, which is the same stack with a layer of HfO₂, less this stack's.", "check_against_measurements": "This method missed its check: for six elements, differences between mean shifts were 0.32 V off, where 0.25 was allowed and predicting no change gives 0.44. That supports a large change's direction, and not its size. The other quantities are unchecked. No measured shift was compared for Ce. No measured shift was compared for Sn.", "limits": "There is no silicon channel, gate metal or fixed charge, and the layer was put at the interface by hand. The potentials have no explicit long-range electrostatics. PET-MAD's energies favour large dipoles more than r²SCAN's do, so it probably exaggerates differences between layers. The slab's free faces can set its gap. The melt's height is fixed by an assumed volume for each oxide, which the added thickness mostly repeats.", "note": "This is one small glass. Its step scatters from glass to glass by 0.6 to 1.2 V, depending on the layer, so only the mean of many is a prediction. A state's shares are as the DFT code divides it among the atoms, and another division would give other shares.", "zero_of_the_shifts": "The blank only adds HfO₂ to HfO₂, which should shift nothing, yet its vacuum step lies 0.26 ± 0.05 V from that of the stack with no layer, for an unknown cause. So the zero of these shifts is unsure by about that much, and those from the blank were mostly more negative than the measured ones.", "threshold_shift_of_all_cells_V": {"mean": -0.331, "standard_error": 0.055, "cells": 119, "mean_from_the_stack_with_no_layer": -0.073}, "r2SCAN": {"vacuum_step_hafnia_less_silica_eV": -1.07, "slab_gap_eV": 0.991, "highest_filled_state_shares": {"Si": 0.0, "O": 0.94, "Hf": 0.06, "Sn": 0.0, "Ce": 0.0}, "lowest_empty_state_shares": {"Si": 0.0, "O": 0.04, "Hf": 0.0, "Sn": 0.0, "Ce": 0.96}, "threshold_shift_V": -0.708, "largest_force_left_eV_per_angstrom": 0.079, "dopants": {"Ce": {"effective_coordination_number": 5.16, "oxygen_bond_angstrom": 2.253, "share_of_its_oxygens_on_Si": 0.5, "share_of_its_oxygens_on_Hf": 0.44}, "Sn": {"effective_coordination_number": 5.48, "oxygen_bond_angstrom": 2.043, "share_of_its_oxygens_on_Si": 0.27, "share_of_its_oxygens_on_Hf": 0.77}}, "Si_O_Si_bridges": 42, "oxygens_on_one_Si": 12, "O_O_bonds": 0}, "structure_from_the_learned_potentials": {"cell_angstrom": [10.5, 10.5, 29.0], "elements": "Si O O Si O O O O O O O O O O Si O O O O Si O Si O Si O O O Si O O Si O Si Si O O O O O Si O O Si Si Si Si Si O O O O O O Si Si O O O Si Si Si Si O O O O O O Si Si O O O O O Hf O O Hf Hf O O O Hf Hf O Hf O Hf O O Hf O O O O O O O O O O Hf Hf O Hf O Hf Hf Hf O O Hf O O O O O O O O Hf O O O O O O Hf O O Hf O Hf Hf O Hf O Hf Hf Hf O O O O O O Sn O O Ce Ce Sn O O Sn O O O O O Ce Ce O Sn O O O", "tags": "011000001100101101111111010100100110011011101011111001101100001100000110122221121212221222111222221221211121111121112211121121211222111122212122111111111111111111111111", "positions_angstrom": [[5.218, 5.362, 7.936], [3.61, 6.345, 11.309], [8.354, 3.672, 9.315], [4.324, 3.213, 6.048], [1.137, 1.319, 5.863], [6.629, 0.207, 6.066], [0.399, 10.289, 8.018], [4.559, 6.758, 7.377], [0.231, 4.641, 9.514], [8.253, 0.768, 13.05], [2.836, 3.386, 5.406], [2.194, 7.564, 6.593], [0.779, 8.488, 10.063], [7.838, 1.337, 8.183], [1.548, 3.694, 9.246], [8.402, 6.328, 9.587], [4.456, 1.588, 6.176], [8.824, 8.966, 9.418], [2.148, 8.509, 12.182], [9.483, 0.897, 12.006], [5.31, 5.392, 9.539], [4.953, 9.348, 9.178], [8.895, 4.498, 13.775], [5.662, 2.768, 11.851], [0.028, 6.51, 5.445], [6.599, 2.34, 10.581], [10.154, 7.907, 7.598], [0.603, 8.621, 11.688], [5.563, 3.87, 5.171], [4.366, 4.037, 7.47], [10.334, 6.43, 16.204], [4.326, 9.26, 6.225], [7.028, 4.199, 5.873], [9.211, 5.01, 9.027], [10.168, 7.483, 12.387], [3.38, 8.829, 8.589], [7.637, 2.713, 6.082], [6.276, 8.285, 8.987], [3.39, 4.32, 14.912], [1.472, 2.885, 6.142], [7.662, 8.462, 13.86], [7.32, 7.845, 11.371], [3.287, 7.393, 12.514], [0.607, 7.782, 6.275], [2.122, 5.12, 14.256], [0.201, 0.11, 6.396], [7.681, 7.843, 9.78], [4.994, 9.724, 10.724], [7.014, 9.0, 16.467], [2.801, 4.686, 9.482], [4.428, 3.734, 11.357], [1.792, 2.91, 7.734], [9.182, 0.542, 6.085], [4.02, 5.037, 10.478], [7.92, 2.141, 9.618], [9.522, 5.233, 7.494], [5.126, 1.366, 12.485], [1.514, 2.742, 10.584], [10.381, 8.952, 8.83], [7.81, 1.194, 6.581], [5.103, 0.162, 6.618], [3.623, 8.076, 7.164], [1.517, 4.186, 13.024], [8.998, 1.31, 10.505], [5.194, 0.178, 8.225], [0.514, 9.245, 5.561], [6.644, 5.122, 7.168], [0.252, 3.848, 5.669], [9.777, 5.136, 5.907], [1.369, 2.756, 12.224], [2.687, 6.519, 13.717], [8.309, 4.967, 5.186], [0.32, 9.88, 20.179], [5.491, 8.49, 22.004], [5.492, 5.771, 21.82], [1.994, 7.025, 23.401], [1.993, 5.772, 21.82], [10.219, 5.644, 17.598], [5.732, 6.12, 19.663], [5.489, 1.77, 23.393], [0.876, 5.597, 15.239], [3.739, 0.477, 23.758], [6.057, 6.01, 14.942], [7.24, 9.608, 22.29], [0.241, 4.363, 22.307], [1.988, 3.245, 22.011], [3.796, 8.539, 18.59], [7.237, 2.917, 23.827], [8.988, 1.77, 23.395], [8.99, 3.248, 22.014], [5.107, 10.096, 18.014], [8.885, 5.807, 19.583], [2.588, 0.673, 15.475], [7.24, 8.172, 23.823], [1.984, 0.521, 21.806], [8.994, 5.776, 21.826], [8.987, 0.523, 21.806], [1.992, 8.492, 22.003], [7.501, 5.812, 17.906], [0.238, 2.916, 23.829], [5.489, 0.519, 21.805], [7.041, 4.512, 20.146], [3.74, 4.36, 22.3], [1.104, 0.922, 16.602], [0.37, 4.663, 20.149], [6.748, 6.986, 16.525], [3.742, 8.173, 23.822], [2.032, 5.994, 19.728], [5.844, 0.534, 16.34], [8.966, 0.56, 19.665], [2.145, 4.635, 18.184], [3.652, 4.586, 20.21], [5.491, 7.024, 23.402], [5.249, 4.652, 18.116], [0.172, 1.839, 19.47], [0.032, 2.697, 16.495], [7.237, 0.475, 23.762], [3.744, 5.728, 23.774], [3.901, 7.127, 20.011], [3.816, 1.879, 19.981], [8.926, 3.828, 18.676], [3.741, 9.608, 22.286], [2.184, 2.106, 18.001], [7.422, 1.784, 19.222], [7.242, 5.729, 23.78], [5.407, 2.096, 17.919], [8.992, 8.494, 22.012], [7.24, 9.995, 20.168], [5.604, 0.732, 19.64], [5.491, 3.244, 22.008], [0.249, 5.729, 23.783], [1.987, 1.77, 23.394], [7.385, 7.103, 20.037], [2.015, 0.826, 19.723], [3.75, 3.373, 18.592], [10.496, 7.154, 19.743], [0.242, 9.61, 22.288], [0.236, 0.475, 23.763], [8.994, 7.027, 23.408], [7.032, 3.583, 18.13], [7.24, 4.362, 22.305], [2.114, 7.494, 18.287], [3.738, 2.918, 23.823], [0.245, 8.173, 23.822], [5.111, 10.237, 14.645], [10.452, 10.095, 11.964], [4.656, 8.108, 12.952], [0.405, 8.629, 18.481], [3.685, 9.854, 20.148], [4.952, 2.209, 15.319], [8.859, 9.521, 15.499], [8.841, 2.654, 14.726], [0.351, 3.624, 18.286], [1.908, 10.046, 18.066], [6.319, 3.611, 13.102], [5.46, 4.116, 14.896], [10.275, 0.49, 15.123], [7.708, 0.984, 15.895], [9.583, 10.124, 17.88], [10.346, 2.201, 12.579], [0.161, 8.038, 16.512], [6.14, 9.522, 12.542], [8.38, 6.531, 13.182], [8.839, 6.748, 15.518], [3.796, 1.184, 14.022], [5.245, 7.346, 17.833], [2.389, 1.677, 12.793], [7.146, 3.622, 16.05]]}, "structure_after_r2SCAN": {"cell_angstrom": [10.5, 10.5, 29.0], "elements": "Si O O Si O O O O O O O O O O Si O O O O Si O Si O Si O O O Si O O Si O Si Si O O O O O Si O O Si Si Si Si Si O O O O O O Si Si O O O Si Si Si Si O O O O O O Si Si O O O O O Hf O O Hf Hf O O O Hf Hf O Hf O Hf O O Hf O O O O O O O O O O Hf Hf O Hf O Hf Hf Hf O O Hf O O O O O O O O Hf O O O O O O Hf O O Hf O Hf Hf O Hf O Hf Hf Hf O O O O O O Sn O O Ce Ce Sn O O Sn O O O O O Ce Ce O Sn O O O", "tags": "011000001100101101111111010100100110011011101011111001101100001100000110122221121212221222111222221221211121111121112211121121211222111122212122111111111111111111111111", "positions_angstrom": [[5.218, 5.362, 7.936], [3.673, 6.371, 11.267], [8.385, 3.684, 9.322], [4.324, 3.213, 6.048], [1.137, 1.319, 5.863], [6.629, 0.207, 6.066], [0.399, 10.289, 8.018], [4.559, 6.758, 7.377], [0.256, 4.646, 9.523], [8.398, 0.687, 13.0], [2.836, 3.386, 5.406], [2.194, 7.564, 6.593], [0.798, 8.422, 10.019], [7.838, 1.337, 8.183], [1.578, 3.715, 9.21], [8.431, 6.334, 9.582], [4.456, 1.588, 6.176], [8.829, 8.982, 9.412], [2.212, 8.517, 12.136], [9.588, 0.894, 11.922], [5.343, 5.39, 9.532], [4.949, 9.34, 9.154], [9.035, 4.506, 13.49], [5.673, 2.782, 11.735], [0.028, 6.51, 5.445], [6.59, 2.333, 10.472], [10.154, 7.907, 7.598], [0.676, 8.619, 11.637], [5.563, 3.87, 5.171], [4.366, 4.037, 7.47], [10.503, 6.434, 15.953], [4.326, 9.26, 6.225], [7.028, 4.199, 5.873], [9.244, 5.014, 9.027], [10.202, 7.557, 12.384], [3.38, 8.829, 8.589], [7.637, 2.713, 6.082], [6.288, 8.29, 8.933], [3.552, 4.292, 14.738], [1.472, 2.885, 6.142], [7.651, 8.363, 13.782], [7.322, 7.84, 11.297], [3.364, 7.42, 12.469], [0.607, 7.782, 6.275], [2.27, 5.085, 14.108], [0.201, 0.11, 6.396], [7.688, 7.844, 9.716], [4.987, 9.695, 10.698], [7.342, 9.054, 16.299], [2.801, 4.746, 9.445], [4.405, 3.721, 11.289], [1.792, 2.91, 7.734], [9.182, 0.542, 6.085], [4.028, 5.05, 10.441], [7.943, 2.153, 9.584], [9.522, 5.233, 7.494], [5.178, 1.375, 12.374], [1.597, 2.705, 10.49], [10.381, 8.952, 8.83], [7.81, 1.194, 6.581], [5.103, 0.162, 6.618], [3.623, 8.076, 7.164], [1.668, 4.181, 12.859], [9.018, 1.314, 10.465], [5.194, 0.178, 8.225], [0.514, 9.245, 5.561], [6.644, 5.122, 7.168], [0.252, 3.848, 5.669], [9.777, 5.136, 5.907], [1.48, 2.734, 12.118], [2.792, 6.531, 13.67], [8.309, 4.967, 5.186], [0.541, 9.87, 19.856], [5.736, 8.48, 21.679], [5.737, 5.761, 21.494], [2.24, 7.016, 23.076], [2.238, 5.762, 21.494], [10.41, 5.708, 17.374], [5.97, 6.133, 19.327], [5.734, 1.76, 23.068], [0.988, 5.494, 15.052], [3.984, 0.467, 23.432], [6.263, 5.995, 14.689], [7.485, 9.598, 21.965], [0.486, 4.353, 21.982], [2.234, 3.235, 21.686], [4.021, 8.546, 18.284], [7.483, 2.908, 23.502], [9.233, 1.76, 23.07], [9.236, 3.239, 21.689], [5.346, 10.096, 17.747], [9.134, 5.835, 19.265], [2.742, 0.498, 15.317], [7.485, 8.162, 23.498], [2.23, 0.512, 21.481], [9.24, 5.767, 21.5], [9.233, 0.513, 21.481], [2.238, 8.482, 21.678], [7.699, 5.825, 17.597], [0.484, 2.907, 23.503], [5.734, 0.509, 21.48], [7.261, 4.514, 19.811], [3.986, 4.35, 21.974], [1.226, 0.889, 16.406], [0.613, 4.666, 19.834], [6.984, 7.037, 16.237], [3.988, 8.164, 23.497], [2.281, 5.998, 19.412], [6.108, 0.563, 16.143], [9.221, 0.552, 19.359], [2.372, 4.651, 17.856], [3.896, 4.588, 19.869], [5.737, 7.014, 23.077], [5.463, 4.644, 17.74], [0.413, 1.835, 19.16], [0.222, 2.708, 16.211], [7.483, 0.466, 23.437], [3.989, 5.719, 23.449], [4.133, 7.137, 19.693], [4.056, 1.886, 19.652], [9.17, 3.835, 18.332], [3.987, 9.599, 21.961], [2.389, 2.124, 17.69], [7.686, 1.792, 18.97], [7.487, 5.719, 23.455], [5.688, 2.089, 17.659], [9.237, 8.485, 21.687], [7.5, 9.982, 19.831], [5.861, 0.726, 19.367], [5.736, 3.234, 21.683], [0.494, 5.72, 23.458], [2.233, 1.76, 23.069], [7.617, 7.113, 19.71], [2.285, 0.828, 19.433], [3.978, 3.378, 18.261], [10.73, 7.186, 19.459], [0.488, 9.601, 21.963], [0.481, 0.466, 23.438], [9.239, 7.017, 23.083], [7.271, 3.579, 17.884], [7.486, 4.353, 21.98], [2.342, 7.486, 17.971], [3.984, 2.908, 23.498], [0.491, 8.163, 23.496], [5.325, 10.259, 14.489], [10.58, 10.126, 11.845], [4.719, 8.136, 12.918], [0.659, 8.626, 18.168], [3.932, 9.857, 19.844], [5.095, 2.217, 15.17], [9.083, 9.548, 15.156], [9.045, 2.682, 14.571], [0.6, 3.628, 18.006], [2.182, 10.029, 17.807], [6.398, 3.645, 12.922], [5.617, 4.121, 14.742], [10.498, 0.514, 14.832], [7.972, 1.025, 15.706], [9.964, 10.216, 17.491], [10.438, 2.213, 12.469], [0.356, 8.042, 16.201], [6.215, 9.531, 12.464], [8.384, 6.464, 12.993], [9.016, 6.716, 15.263], [3.904, 1.171, 13.926], [5.474, 7.368, 17.517], [2.461, 1.649, 12.728], [7.37, 3.617, 15.773]]}, "run_times": ["melt and quench of 2 cells with the learned potential PET-MAD, 64 runs (168 atoms): 2,200 to 5,643 s each on 4 vCPUs (AMD EPYC, Intel Xeon).", "r²SCAN relaxation, 127 runs (168 atoms): 482 to 7,716 s each on 16 vCPUs (AMD EPYC, Intel Xeon).", "HSE06 single point, 4 runs (168 atoms): 494 to 1,278 s each on 16 vCPUs (AMD EPYC, Intel Xeon)."]}